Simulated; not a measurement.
{"material": "amorphous SiO₂/largely crystalline HfO₂ with an oxide layer of 75% Sr and 25% Y", "family": "dipole layers between amorphous silica and largely crystalline hafnia", "design": {"dopant": "Y", "codopant": "Sr", "share": 75}, "added_cations_1e14_per_cm2": {"Sr": 5.44, "Y": 1.81}, "method": "Learned potentials made this structure. NEP89 quenched the two films, and PET-MAD relaxed them, and then, with every mass set to 25 u, melted the middle of the stack at 5000 K, held it at 3200 K for 4.5 ps, cooled it to 1400 K in 9 ps and then to 100 K, and relaxed it. r²SCAN at 500 eV (PAW, Γ point, dipole correction) then relaxed it for up to 12 steps, towards 0.12 eV/Å. Atoms tagged 0 stayed where the potentials put them, and those tagged 2 moved as one body. The undoped stacks' and crystalline oxides' values were calculated beforehand in the DFT code, with the same PAW files. A threshold shift is the vacuum step of a blank, which is the same stack with a layer of HfO₂, less this stack's.", "check_against_measurements": "This method missed its check: for six elements, differences between mean shifts were 0.32 V off, where 0.25 was allowed and predicting no change gives 0.44. That supports a large change's direction, and not its size. The other quantities are unchecked. Measured with Sr alone, in other stacks: the most negative of five caps of unknown dose (Kirsch et al., Applied Physics Letters, 2008), whose shifts were 0.25 to 0.6 V in size (Sivasubramani et al., VLSI Symposium 2007). Measured with Y alone, in other stacks: −0.14 V for 0.1 nm of its oxide, and −0.22 V for 0.7 nm (Zheng et al., IEEE Transactions on Electron Devices, 2022).", "limits": "There is no silicon channel, gate metal or fixed charge, and the layer was put at the interface by hand. The potentials have no explicit long-range electrostatics. PET-MAD's energies favour large dipoles more than r²SCAN's do, so it probably exaggerates differences between layers. The slab's free faces can set its gap. The melt's height is fixed by an assumed volume for each oxide, which the added thickness mostly repeats.", "note": "This is one small glass. Its step scatters from glass to glass by 0.6 to 1.2 V, depending on the layer, so only the mean of many is a prediction. A state's shares are as the DFT code divides it among the atoms, and another division would give other shares.", "zero_of_the_shifts": "The blank only adds HfO₂ to HfO₂, which should shift nothing, yet its vacuum step lies 0.26 ± 0.05 V from that of the stack with no layer, for an unknown cause. So the zero of these shifts is unsure by about that much, and those from the blank were mostly more negative than the measured ones.", "threshold_shift_of_all_cells_V": {"mean": -1.021, "standard_error": 0.069, "cells": 126, "mean_from_the_stack_with_no_layer": -0.76}, "r2SCAN": {"vacuum_step_hafnia_less_silica_eV": 0.07, "slab_gap_eV": 3.999, "highest_filled_state_shares": {"O": 0.95, "Si": 0.0, "Hf": 0.05, "Sr": 0.0, "Y": 0.0}, "lowest_empty_state_shares": {"O": 0.68, "Si": 0.26, "Hf": 0.01, "Sr": 0.05, "Y": 0.01}, "threshold_shift_V": -1.932, "largest_force_left_eV_per_angstrom": 0.088, "dopants": {"Sr": {"effective_coordination_number": 5.2, "oxygen_bond_angstrom": 2.485, "share_of_its_oxygens_on_Si": 0.6, "share_of_its_oxygens_on_Hf": 0.47}, "Y": {"effective_coordination_number": 4.99, "oxygen_bond_angstrom": 2.199, "share_of_its_oxygens_on_Si": 0.73, "share_of_its_oxygens_on_Hf": 0.36}}, "Si_O_Si_bridges": 41, "oxygens_on_one_Si": 14, "O_O_bonds": 0}, "structure_from_the_learned_potentials": {"cell_angstrom": [10.5, 10.5, 29.0], "elements": "O O O O Si O Si O O O O O Si O O Si Si Si O Si Si O O O Si O Si O O Si O O O Si O O O O O Si Si O O Si O O O O O Si Si O O O O O O Si Si O Si O O O Si Si O O Si O O Si O Hf Hf O O O O O O O O O O O O Hf O O Hf Hf O O O Hf Hf O O Hf O Hf Hf O Hf Hf Hf Hf O O Hf O Hf O O O O O O O O O O Hf O O O O Hf Hf Hf Hf O O O O Hf O Hf O O Hf O O Sr O O Y Sr Y Sr O O Sr Sr O Sr O O O O", "tags": "01001111001000010100011011110001001000001110110010001011111100011010110121211222221112211222122211121112112111222212111121112122211212222221211111111111111111111", "positions_angstrom": [[7.958, 3.794, 7.602], [6.239, 8.686, 10.029], [5.118, 6.359, 5.302], [9.864, 5.05, 6.052], [2.949, 9.564, 9.622], [1.181, 2.875, 9.976], [5.448, 4.019, 13.027], [4.891, 7.726, 12.893], [9.252, 0.925, 7.754], [0.346, 1.408, 5.621], [4.651, 4.517, 11.58], [6.62, 9.999, 7.616], [1.799, 3.466, 8.565], [5.679, 4.941, 7.391], [5.818, 0.955, 5.443], [0.207, 0.859, 13.313], [1.825, 1.175, 6.298], [3.368, 8.362, 12.641], [1.164, 7.209, 6.509], [4.845, 2.131, 5.994], [5.746, 4.946, 5.758], [5.955, 3.514, 9.674], [6.091, 0.128, 12.018], [1.703, 10.051, 6.304], [2.027, 1.758, 10.877], [7.725, 4.201, 20.094], [8.174, 6.787, 15.334], [3.296, 8.769, 11.017], [5.318, 7.782, 7.632], [0.31, 5.913, 7.083], [3.46, 8.271, 5.957], [5.556, 2.416, 13.11], [8.858, 8.914, 8.783], [5.643, 9.071, 8.565], [3.325, 9.551, 13.82], [2.117, 8.838, 8.383], [7.311, 4.863, 5.294], [4.976, 3.59, 5.242], [1.847, 2.175, 7.586], [2.095, 8.552, 6.784], [9.28, 7.415, 9.387], [0.133, 9.811, 12.562], [7.513, 0.465, 9.842], [9.296, 1.217, 6.124], [10.383, 7.991, 10.534], [3.331, 3.973, 9.068], [4.357, 10.012, 8.883], [9.771, 6.56, 8.109], [8.201, 6.521, 10.057], [6.4, 3.652, 8.075], [5.002, 7.804, 6.032], [8.697, 2.614, 5.548], [9.367, 7.793, 14.832], [8.28, 0.032, 5.575], [9.946, 0.169, 10.238], [8.267, 9.144, 11.627], [3.599, 2.255, 10.932], [8.874, 0.002, 9.004], [6.938, 9.85, 10.969], [9.332, 1.691, 13.272], [6.719, 10.214, 5.979], [3.318, 1.574, 5.72], [5.481, 2.404, 7.504], [1.375, 1.583, 12.361], [9.852, 9.356, 11.224], [8.514, 4.124, 6.106], [2.103, 0.359, 10.069], [6.064, 8.851, 5.354], [4.342, 3.566, 10.287], [2.163, 7.382, 12.996], [1.253, 4.799, 7.816], [5.713, 7.861, 14.353], [6.303, 2.461, 21.934], [6.289, 7.488, 18.24], [7.767, 2.459, 23.327], [9.804, 0.732, 19.979], [7.705, 7.732, 19.643], [1.049, 5.962, 21.937], [1.05, 9.466, 21.934], [1.052, 2.465, 21.944], [9.025, 9.475, 21.736], [3.814, 7.715, 23.693], [5.008, 0.668, 19.867], [10.213, 4.238, 20.132], [10.083, 2.859, 17.968], [6.62, 4.207, 23.756], [3.777, 9.476, 21.738], [8.961, 9.408, 19.494], [7.482, 10.103, 18.278], [3.812, 4.213, 23.704], [5.19, 7.71, 22.227], [7.772, 5.958, 23.326], [7.425, 7.662, 16.536], [1.375, 7.714, 23.746], [9.028, 2.462, 21.745], [5.184, 0.712, 22.226], [6.27, 4.115, 18.698], [2.285, 2.929, 17.839], [4.897, 2.666, 18.003], [10.434, 0.715, 22.229], [4.93, 5.863, 18.078], [1.06, 7.694, 18.244], [3.636, 9.565, 19.606], [6.625, 7.71, 23.752], [3.564, 6.014, 19.651], [5.913, 0.874, 17.661], [7.772, 9.463, 23.323], [3.48, 2.486, 19.521], [4.972, 9.164, 17.861], [2.459, 0.771, 19.661], [2.522, 5.962, 23.323], [6.299, 9.461, 21.938], [2.52, 2.463, 23.331], [9.06, 4.214, 23.7], [2.411, 4.255, 20.001], [1.368, 0.712, 23.755], [6.726, 1.232, 15.865], [2.243, 5.905, 18.018], [10.146, 9.204, 17.865], [6.257, 9.34, 14.6], [9.059, 0.711, 23.701], [10.226, 7.74, 20.055], [4.926, 4.228, 20.145], [8.847, 5.974, 19.61], [6.617, 0.712, 23.752], [2.426, 9.389, 17.92], [3.81, 0.715, 23.7], [1.371, 4.216, 23.758], [10.437, 7.714, 22.224], [8.946, 2.572, 19.58], [3.588, 9.097, 16.291], [10.436, 4.211, 22.232], [4.684, 7.502, 15.566], [9.027, 5.964, 21.74], [9.064, 7.716, 23.693], [3.779, 5.959, 21.74], [2.521, 9.466, 23.321], [3.777, 2.467, 21.746], [5.184, 4.208, 22.231], [2.427, 7.743, 19.782], [6.301, 5.958, 21.941], [0.992, 4.302, 18.523], [4.98, 7.677, 20.046], [7.329, 2.334, 18.39], [1.041, 0.896, 17.572], [7.027, 4.358, 12.723], [10.258, 6.009, 18.147], [0.845, 8.432, 14.331], [8.388, 9.839, 15.918], [5.137, 0.609, 14.142], [6.62, 6.448, 11.604], [0.542, 0.297, 14.806], [8.578, 5.292, 15.571], [7.992, 3.208, 14.948], [3.48, 5.441, 15.978], [4.796, 4.66, 14.299], [7.604, 2.304, 11.583], [1.875, 7.845, 16.12], [4.147, 0.486, 16.179], [7.404, 5.699, 18.175], [6.976, 6.87, 14.131]]}, "structure_after_r2SCAN": {"cell_angstrom": [10.5, 10.5, 29.0], "elements": "O O O O Si O Si O O O O O Si O O Si Si Si O Si Si O O O Si O Si O O Si O O O Si O O O O O Si Si O O Si O O O O O Si Si O O O O O O Si Si O Si O O O Si Si O O Si O O Si O Hf Hf O O O O O O O O O O O O Hf O O Hf Hf O O O Hf Hf O O Hf O Hf Hf O Hf Hf Hf Hf O O Hf O Hf O O O O O O O O O O Hf O O O O Hf Hf Hf Hf O O O O Hf O Hf O O Hf O O Sr O O Y Sr Y Sr O O Sr Sr O Sr O O O O", "tags": "01001111001000010100011011110001001000001110110010001011111100011010110121211222221112211222122211121112112111222212111121112122211212222221211111111111111111111", "positions_angstrom": [[7.958, 3.794, 7.602], [6.276, 8.705, 10.006], [5.118, 6.359, 5.302], [9.864, 5.05, 6.052], [2.937, 9.586, 9.597], [1.161, 2.89, 9.958], [5.466, 4.078, 12.928], [4.877, 7.758, 12.743], [9.252, 0.925, 7.754], [0.346, 1.408, 5.621], [4.59, 4.634, 11.503], [6.62, 9.999, 7.616], [1.799, 3.466, 8.565], [5.679, 4.941, 7.391], [5.818, 0.955, 5.443], [0.272, 0.887, 13.282], [1.825, 1.175, 6.298], [3.348, 8.317, 12.534], [1.164, 7.209, 6.509], [4.845, 2.131, 5.994], [5.746, 4.946, 5.758], [5.949, 3.539, 9.659], [6.068, 0.17, 11.926], [1.703, 10.051, 6.304], [2.033, 1.792, 10.847], [7.559, 4.337, 19.67], [8.204, 6.931, 15.008], [3.241, 8.731, 10.937], [5.318, 7.782, 7.632], [0.31, 5.913, 7.083], [3.46, 8.271, 5.957], [5.459, 2.493, 12.775], [8.858, 8.914, 8.783], [5.643, 9.071, 8.565], [3.248, 9.529, 13.674], [2.117, 8.838, 8.383], [7.311, 4.863, 5.294], [4.976, 3.59, 5.242], [1.847, 2.175, 7.586], [2.095, 8.552, 6.784], [9.296, 7.422, 9.39], [0.212, 9.887, 12.455], [7.534, 0.507, 9.806], [9.296, 1.217, 6.124], [10.397, 8.014, 10.522], [3.329, 3.983, 9.027], [4.357, 10.012, 8.883], [9.771, 6.56, 8.109], [8.225, 6.52, 10.05], [6.4, 3.652, 8.075], [5.002, 7.804, 6.032], [8.697, 2.614, 5.548], [9.297, 7.998, 14.438], [8.28, 0.032, 5.575], [9.984, 0.195, 10.174], [8.299, 9.237, 11.598], [3.586, 2.291, 10.875], [8.876, 0.005, 8.993], [6.96, 9.899, 10.926], [9.373, 1.665, 13.333], [6.719, 10.214, 5.979], [3.318, 1.574, 5.72], [5.481, 2.404, 7.504], [1.407, 1.66, 12.341], [9.876, 9.403, 11.174], [8.514, 4.124, 6.106], [2.11, 0.386, 10.049], [6.064, 8.851, 5.354], [4.338, 3.607, 10.266], [2.214, 7.265, 12.916], [1.253, 4.799, 7.816], [5.714, 7.94, 14.18], [6.178, 2.609, 21.504], [6.133, 7.576, 17.78], [7.642, 2.607, 22.897], [9.691, 0.902, 19.523], [7.568, 7.872, 19.159], [0.924, 6.11, 21.508], [0.925, 9.614, 21.504], [0.927, 2.612, 21.514], [8.9, 9.622, 21.307], [3.688, 7.863, 23.263], [4.907, 0.816, 19.465], [10.058, 4.342, 19.686], [9.88, 3.045, 17.454], [6.495, 4.355, 23.326], [3.652, 9.624, 21.308], [8.834, 9.552, 19.08], [7.418, 10.344, 17.889], [3.687, 4.361, 23.274], [5.064, 7.858, 21.798], [7.647, 6.106, 22.896], [7.444, 7.805, 16.199], [1.25, 7.862, 23.316], [8.903, 2.61, 21.315], [5.058, 0.86, 21.796], [6.098, 4.265, 18.282], [2.122, 3.037, 17.467], [4.757, 2.789, 17.639], [10.309, 0.862, 21.799], [4.788, 5.966, 17.676], [0.943, 7.82, 17.888], [3.539, 9.701, 19.209], [6.5, 7.857, 23.322], [3.433, 6.138, 19.25], [5.784, 1.018, 17.29], [7.647, 9.611, 22.893], [3.339, 2.627, 19.134], [4.906, 9.333, 17.502], [2.357, 0.899, 19.298], [2.397, 6.11, 22.893], [6.174, 9.609, 21.508], [2.395, 2.611, 22.902], [8.934, 4.361, 23.27], [2.247, 4.387, 19.617], [1.243, 0.859, 23.326], [6.639, 1.37, 15.489], [2.108, 6.014, 17.646], [10.031, 9.321, 17.467], [6.176, 9.442, 14.393], [8.934, 0.859, 23.272], [10.088, 7.875, 19.644], [4.766, 4.373, 19.734], [8.698, 6.122, 19.184], [6.492, 0.86, 23.322], [2.322, 9.539, 17.537], [3.685, 0.862, 23.27], [1.246, 4.363, 23.328], [10.312, 7.862, 21.794], [8.794, 2.728, 19.148], [3.51, 9.242, 15.953], [10.311, 4.359, 21.802], [4.692, 7.592, 15.404], [8.902, 6.112, 21.31], [8.939, 7.863, 23.264], [3.654, 6.107, 21.31], [2.396, 9.614, 22.892], [3.652, 2.614, 21.316], [5.059, 4.356, 21.802], [2.307, 7.882, 19.396], [6.176, 6.105, 21.511], [0.87, 4.44, 18.121], [4.86, 7.793, 19.61], [7.236, 2.56, 17.848], [0.903, 0.987, 17.277], [7.016, 4.429, 12.599], [10.126, 6.156, 17.754], [0.823, 8.424, 14.112], [8.331, 10.011, 15.544], [5.105, 0.764, 13.923], [6.51, 6.435, 11.436], [0.668, 0.283, 14.728], [8.767, 5.485, 15.192], [8.308, 3.274, 15.391], [3.247, 5.634, 15.53], [4.829, 4.659, 14.234], [7.662, 2.363, 11.667], [1.852, 7.868, 15.849], [4.067, 0.642, 15.891], [7.281, 5.797, 17.713], [6.952, 6.944, 13.88]]}, "run_times": ["melt and quench of 2 cells with the learned potential PET-MAD, 64 runs (161 atoms): 2,506 to 7,075 s each on 4 vCPUs (AMD EPYC, Intel Xeon).", "r²SCAN relaxation, 128 runs (161 atoms): 135 to 1,122 s each on 16 vCPUs (AMD EPYC, Intel Xeon).", "HSE06 single point, 4 runs (161 atoms): 545 to 1,214 s each on 16 vCPUs (AMD EPYC, Intel Xeon)."]}